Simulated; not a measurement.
{"series": "the step H in the O vacancy → the vacancy + H on a nearby anion, in a cell of charge +1, at the O vacancy of amorphous SiO₂ in a stack of amorphous SiO₂ on amorphous InGaZnO₄, by its depth at interface 1, amorphous InGaZnO₄ under amorphous SiO₂", "what_changes": "its depth, and with it the local bonds and strain, which differ from site to site", "about": "These values are gathered from the members' own records, and the series may have further members that aren't given here. A pair of members is compared in the methods that have both. The methods disagree on it if two put it in opposite orders, each by more than any stated margin, and it's otherwise too close to tell if one is within that margin. Signs are counted likewise. A percentage is null where the mean size is within the margin. Agreement between methods doesn't show that they're right.", "quantities": [{"quantity": "the barrier from the start, in eV", "methods_and_checks": ["Plane-wave PAW DFT, with waves that fade out about a cutoff of 510 eV and end at 561, the one k-point (¼, ¼, ¼) and 0.01 eV of Gaussian smearing. A learned potential proposed each route, and r²SCAN and HSE06 each relaxed its ends and its elastic band, unless a member's note says otherwise. The other hybrids are single points on HSE06's path, and the other functionals on r²SCAN's. Each member has its own lowest route, so the partner atoms can differ, as well as what the series changes. A route has a start and an end. Each is this route's own local minimum, with the reactants or the products side by side, and their lowest form can lie well under it. Against 10 measured activation energies of H₂'s reaction with dangling bonds and of the H's loss, with zero-point terms, HSE06 was 0.35 eV off on average (16% of their size). That missed our marks, but beat predicting no change between like cases. The others' mean misses were: HISS 0.36 eV (17%), r²SCAN 0.39 eV (18%). At the Si and Ge of a channel, its barriers counted from H₂ in the gas were on average 0.33 eV too low (21%), and its energies to free an H atom 0.48 eV too high (18%). Some of the measured barriers count from H₂ dissolved in the oxide, which could move that first error by 0.1 eV (6%) either way. Those are all in Si, SiGe, SiC or SiO₂, and no other material's, passivant's or step's energy was checked."], "members": [{"member": "at a depth of -0.8 Å (O176, which was bonded to one Ga, one In and one Si)", "note": "The two paths differ in whether In28–O223 and In28–O212 change, so some of the functionals' spread may come from that.", "HSE06": 2.14, "HISS": 2.42, "r²SCAN": 2.1}, {"member": "at a depth of 0.3 Å (O207, which was bonded to one In, one Si and one Zn)", "note": "In r²SCAN an atom over 5 Å away moves by over 0.4 Å between the ends, so the energies may include a change in the stack itself. The two paths differ in whether Ga4–O79 and Ga18–O188 change, so some of the functionals' spread may come from that.", "HSE06": 1.82, "HISS": 2.06, "r²SCAN": 1.87}, {"member": "at a depth of 1.6 Å (O105, which was bonded to two Si and one Zn)", "note": "In HSE06 and r²SCAN an atom over 5 Å away moves by over 0.4 Å between the ends, so the energies may include a change in the stack itself.", "HSE06": 2.04, "HISS": 2.26, "r²SCAN": 2.04}], "agreement": {"margin": 0.05, "all methods": {"on_each_member's_sign": {"agree": 3, "disagree": 0}, "on_each_pair's_order": {"agree": 3, "disagree": 0}}, "HISS against HSE06": {"on_each_member's_sign": {"agree": 3, "disagree": 0}, "on_each_pair's_order": {"agree": 3, "disagree": 0}, "mean_difference": 0.247, "mean_absolute_difference_as_percent_of_the_mean_size": 12.3, "mean_absolute_difference_in_changes_between_members_as_percent_of_their_mean_size": 18.8}, "r²SCAN against HSE06": {"on_each_member's_sign": {"agree": 3, "disagree": 0}, "on_each_pair's_order": {"agree": 3, "disagree": 0}, "mean_difference": 0.00333, "mean_absolute_difference_as_percent_of_the_mean_size": 1.5, "mean_absolute_difference_in_changes_between_members_as_percent_of_their_mean_size": 28.1}}}, {"quantity": "the reverse barrier, in eV", "methods_and_checks": ["Plane-wave PAW DFT, with waves that fade out about a cutoff of 510 eV and end at 561, the one k-point (¼, ¼, ¼) and 0.01 eV of Gaussian smearing. A learned potential proposed each route, and r²SCAN and HSE06 each relaxed its ends and its elastic band, unless a member's note says otherwise. The other hybrids are single points on HSE06's path, and the other functionals on r²SCAN's. Each member has its own lowest route, so the partner atoms can differ, as well as what the series changes. A route has a start and an end. Each is this route's own local minimum, with the reactants or the products side by side, and their lowest form can lie well under it. Against 10 measured activation energies of H₂'s reaction with dangling bonds and of the H's loss, with zero-point terms, HSE06 was 0.35 eV off on average (16% of their size). That missed our marks, but beat predicting no change between like cases. The others' mean misses were: HISS 0.36 eV (17%), r²SCAN 0.39 eV (18%). At the Si and Ge of a channel, its barriers counted from H₂ in the gas were on average 0.33 eV too low (21%), and its energies to free an H atom 0.48 eV too high (18%). Some of the measured barriers count from H₂ dissolved in the oxide, which could move that first error by 0.1 eV (6%) either way. Those are all in Si, SiGe, SiC or SiO₂, and no other material's, passivant's or step's energy was checked."], "members": [{"member": "at a depth of -0.8 Å (O176, which was bonded to one Ga, one In and one Si)", "note": "The two paths differ in whether In28–O223 and In28–O212 change, so some of the functionals' spread may come from that.", "HSE06": 0.19, "HISS": 0.22, "r²SCAN": 0.13}, {"member": "at a depth of 0.3 Å (O207, which was bonded to one In, one Si and one Zn)", "note": "In r²SCAN an atom over 5 Å away moves by over 0.4 Å between the ends, so the energies may include a change in the stack itself. The two paths differ in whether Ga4–O79 and Ga18–O188 change, so some of the functionals' spread may come from that.", "HSE06": 1.31, "HISS": 1.38, "r²SCAN": 1.38}, {"member": "at a depth of 1.6 Å (O105, which was bonded to two Si and one Zn)", "note": "In HSE06 and r²SCAN an atom over 5 Å away moves by over 0.4 Å between the ends, so the energies may include a change in the stack itself.", "HSE06": 2.32, "HISS": 2.41, "r²SCAN": 2.2}], "agreement": {"margin": 0.05, "all methods": {"on_each_member's_sign": {"agree": 3, "disagree": 0}, "on_each_pair's_order": {"agree": 3, "disagree": 0}}, "HISS against HSE06": {"on_each_member's_sign": {"agree": 3, "disagree": 0}, "on_each_pair's_order": {"agree": 3, "disagree": 0}, "mean_difference": 0.0633, "mean_absolute_difference_as_percent_of_the_mean_size": 5.0, "mean_absolute_difference_in_changes_between_members_as_percent_of_their_mean_size": 2.8}, "r²SCAN against HSE06": {"on_each_member's_sign": {"agree": 3, "disagree": 0}, "on_each_pair's_order": {"agree": 3, "disagree": 0}, "mean_difference": -0.0367, "mean_absolute_difference_as_percent_of_the_mean_size": 6.5, "mean_absolute_difference_in_changes_between_members_as_percent_of_their_mean_size": 8.9}}}, {"quantity": "the reaction energy, in eV", "methods_and_checks": ["Plane-wave PAW DFT, with waves that fade out about a cutoff of 510 eV and end at 561, the one k-point (¼, ¼, ¼) and 0.01 eV of Gaussian smearing. A learned potential proposed each route, and r²SCAN and HSE06 each relaxed its ends and its elastic band, unless a member's note says otherwise. The other hybrids are single points on HSE06's path, and the other functionals on r²SCAN's. Each member has its own lowest route, so the partner atoms can differ, as well as what the series changes. A route has a start and an end. Each is this route's own local minimum, with the reactants or the products side by side, and their lowest form can lie well under it. Against 10 measured activation energies of H₂'s reaction with dangling bonds and of the H's loss, with zero-point terms, HSE06 was 0.35 eV off on average (16% of their size). That missed our marks, but beat predicting no change between like cases. The others' mean misses were: HISS 0.36 eV (17%), r²SCAN 0.39 eV (18%). At the Si and Ge of a channel, its barriers counted from H₂ in the gas were on average 0.33 eV too low (21%), and its energies to free an H atom 0.48 eV too high (18%). Some of the measured barriers count from H₂ dissolved in the oxide, which could move that first error by 0.1 eV (6%) either way. Those are all in Si, SiGe, SiC or SiO₂, and no other material's, passivant's or step's energy was checked."], "members": [{"member": "at a depth of -0.8 Å (O176, which was bonded to one Ga, one In and one Si)", "note": "The two paths differ in whether In28–O223 and In28–O212 change, so some of the functionals' spread may come from that.", "HSE06": 1.95, "HISS": 2.21, "r²SCAN": 1.97}, {"member": "at a depth of 0.3 Å (O207, which was bonded to one In, one Si and one Zn)", "note": "In r²SCAN an atom over 5 Å away moves by over 0.4 Å between the ends, so the energies may include a change in the stack itself. The two paths differ in whether Ga4–O79 and Ga18–O188 change, so some of the functionals' spread may come from that.", "HSE06": 0.51, "HISS": 0.68, "r²SCAN": 0.49}, {"member": "at a depth of 1.6 Å (O105, which was bonded to two Si and one Zn)", "note": "In HSE06 and r²SCAN an atom over 5 Å away moves by over 0.4 Å between the ends, so the energies may include a change in the stack itself.", "HSE06": -0.28, "HISS": -0.15, "r²SCAN": -0.16}], "agreement": {"margin": 0.05, "all methods": {"on_each_member's_sign": {"agree": 3, "disagree": 0}, "on_each_pair's_order": {"agree": 3, "disagree": 0}}, "HISS against HSE06": {"on_each_member's_sign": {"agree": 3, "disagree": 0}, "on_each_pair's_order": {"agree": 3, "disagree": 0}, "mean_difference": 0.187, "mean_absolute_difference_as_percent_of_the_mean_size": 20.4, "mean_absolute_difference_in_changes_between_members_as_percent_of_their_mean_size": 5.8}, "r²SCAN against HSE06": {"on_each_member's_sign": {"agree": 3, "disagree": 0}, "on_each_pair's_order": {"agree": 3, "disagree": 0}, "mean_difference": 0.04, "mean_absolute_difference_as_percent_of_the_mean_size": 5.8, "mean_absolute_difference_in_changes_between_members_as_percent_of_their_mean_size": 6.3}}}]}